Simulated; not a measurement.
{"formula": "La2Mg2In3", "space_group": "Cmcm", "property": "electric field gradients and quadrupole couplings", "method": {"name": "r²SCAN", "program": "dft", "known_error": "In our tests on 74 crystals, 83 quadrupole couplings of various elements lay typically 10% from the measured ones, and within 25% four times in five, though small ones can be far off."}, "notes": ["The gradients are for atoms at rest. Vzz is the tensor's principal value of largest size. A coupling is the size of eQVzz/h, for the isotope's tabulated quadrupole moment Q (Stone, IAEA, INDC(NDS)-0833, 2021). A site's number counts its element's sites in the structure's order.", "Spin–orbit coupling is left out, which can move the gradients at and beside In. In our tests it moved some heavy elements' by next to nothing, and Bi's in Bi₂Se₃ by over half."], "caution": "Some of these results are doubtful; see the notes after them.", "values": {"sites": {"La1": {"Vzz_1e21_V_per_m2": -4.91, "asymmetry": 0.59, "isotope": "139La", "quadrupole_coupling_size_MHz": 24.5, "highest_NQR_line_MHz": 5.05}, "La2": {"Vzz_1e21_V_per_m2": 9.54, "asymmetry": 0.11, "isotope": "139La", "quadrupole_coupling_size_MHz": 47.5, "highest_NQR_line_MHz": 10.2}, "Mg": {"Vzz_1e21_V_per_m2": -0.68, "asymmetry": 0.72, "isotope": "25Mg", "quadrupole_coupling_size_MHz": 3.25, "highest_NQR_line_MHz": 0.9}, "In1": {"Vzz_1e21_V_per_m2": 8.63, "asymmetry": 0.02, "Vzz_axis": "along c", "isotope": "115In", "quadrupole_coupling_size_MHz": 161, "highest_NQR_line_MHz": 26.8}, "In2": {"Vzz_1e21_V_per_m2": 2.21, "asymmetry": 0.94, "Vzz_axis": "towards a neighbouring In", "isotope": "115In", "quadrupole_coupling_size_MHz": 41.3, "highest_NQR_line_MHz": 6.36}}}, "structure": {"cell": {"a": 4.786, "b": 20.904, "c": 7.865}, "sites": [["La", "4c", 0, 0.0504, 0.25], ["La", "4c", 0, 0.8455, 0.25], ["Mg", "8f", 0, 0.3097, 0.5569], ["In", "4c", 0, 0.2234, 0.25], ["In", "8f", 0, 0.4388, 0.069]], "relaxed_in": "r²SCAN", "starting_structure": "a calculated one from the Alexandria database"}, "ground_state": {"method": "r²SCAN", "program": "dft", "energy_above_hull_meV_per_atom": 9, "magnetic_order": "none"}, "notes_on_the_results": {"notes": ["By Löwdin's projections, In1's p orbital along the axis of Vzz holds 1.10 electrons, and the two across it 1.16 each on average; In2's p orbital along the axis of Vzz holds 0.80 electrons, and the two across it 0.88 each on average. These counts move charge from anions to cations, so they compare only between sites with like neighbours, and to about 0.03 electron. In our tests an imbalance of under 0.2 electron followed the gradient poorly.", "At La1, La2 and Mg, a coarser mesh of k-points may change the gradient by up to a quarter, or by 0.04 × 10²¹ V/m² where it is small.", "Where the asymmetry is near 1, Vzz's sign and axis say little."]}, "run_times": {"this_property": ["r²SCAN single point with electric field gradients, 2 runs (14 atoms): 13 s (240 k-points) and 15 s (480 k-points) on 16 vCPUs (AMD EPYC).", "r²SCAN single point (14 atoms, 240 k-points): 19 s on 16 vCPUs (AMD EPYC).", "Together these used 13 vCPU-minutes."]}}